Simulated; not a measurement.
{"formula": "Na3Ag2Br5", "space_group": "I4/mmm", "property": "spin–orbit splittings at the band edges", "method": {"name": "r²SCAN with spin–orbit coupling", "program": "dft", "known_error": "In our tests on 11 semiconductors with no atom heavier than tellurium, r²SCAN's split-off energies were typically 5% under the measured ones (in Carrier and Wei, arXiv:cond-mat/0403409), while its gaps are usually too narrow, and its spin splittings have had only one test against measurement (Sakano et al., arXiv:1205.3005)."}, "notes": ["The bands, and so the gap, were made self-consistent with spin–orbit coupling, with no atom moved.", "The crystal has an inversion, which with time reversal keeps every level twofold, so no band's spins are split.", "Coordinates of k are in the reciprocal axes of the conventional cell.", "The remaining notes are on the crystal's structure and ground state.", "r²SCAN+rVV10 puts Cu's and Ag's filled d levels too high, so such a compound's gap is typically 1 to 2 eV too narrow, and can close."], "values": {"r²SCAN_gap_without_the_coupling_eV": 1.98, "r²SCAN_gap_with_the_coupling_eV": 1.96, "valence_top_at": "near k = (0.5, 0, 0.17)", "conduction_bottom_at": "Γ", "valence_spin_splitting_meV": 0, "valence_spin_splitting_coefficient_α_eV_Å": 0, "conduction_spin_splitting_meV": 0, "conduction_spin_splitting_coefficient_α_eV_Å": 0}, "structure": {"cell": {"a": 4.114, "c": 29.094}, "sites": [["Na", "2a", 0, 0, 0], ["Na", "4e", 0, 0, 0.1992], ["Ag", "4e", 0, 0, 0.4009], ["Br", "2b", 0, 0, 0.5], ["Br", "4e", 0, 0, 0.0995], ["Br", "4e", 0, 0, 0.3013]], "relaxed_in": "r²SCAN+rVV10", "starting_structure": "a calculated one, made by putting other elements into a structure from the Materials Project or the Crystallography Open Database and relaxing it with the learned potential PET-OMat"}, "ground_state": {"method": "r²SCAN+rVV10", "program": "dft", "energy_above_hull_meV_per_atom": 8, "magnetic_order": "none"}, "notes_on_the_results": {"notes": ["Without the coupling, the valence edge at the zone-boundary point k = (0.5, 0, 0.5) has three levels within 220 meV. With it, the second pair of levels there lies 7.7 meV lower than the first, and the third 231 meV lower. The closest fit to one threefold level has a split-off energy of 13 meV. That doesn't count as a value, since the fit misses one of the levels by 4.8 meV.", "Without the coupling, the conduction edge isn't a threefold level that lies clear of the other bands, so it gets no split-off energy."]}, "run_times": {"this_property": ["r²SCAN single point, 2 runs (10 atoms): 5 s (49 k-points) and 12 s (243 k-points) on 4 vCPUs.", "r²SCAN single point with band energies, 2 runs (10 atoms, 49 k-points): 8 s (bands at 15 k-points) and 9 s (bands at 34 k-points) on 4 vCPUs.", "r²SCAN+SOC single point with band energies (10 atoms, 49 k-points, with a search for the band edges over many further k-points): 12 s on 16 vCPUs (Intel Xeon).", "Together these used 5.5 vCPU-minutes."]}}